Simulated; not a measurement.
{"title": "H₂O₂ breaking the Si–Ge back bond of (*Ge)(*GeH)(*Si)SiH, on Si₀.₅Ge₀.₅(100)-(2×1), with one H on each dimer atom, at site 2", "sort": "cleavage of a back bond", "process": "chemical etching, by neutral molecules or atoms in a vacuum, with no ions, light or solvent", "equation": "(*Ge)(*GeH)(*Si)SiH + H₂O₂(g) → (*GeH)(*Si)SiH(OH) + *Ge(OH)", "notation": "A star marks an atom that is bound to the rest of the solid, a dot a dangling bond, and (g) one molecule or atom in the gas.", "surface": "Si₀.₅Ge₀.₅(100)-(2×1), with one H on each dimer atom.", "molecules": ["H₂O₂, hydrogen peroxide"], "series": [{"series": "A molecule breaks one of a surface atom's bonds (the proton's relay: none; the surface: Si₀.₅Ge₀.₅(100)-(2×1), with one H on each dimer atom; the site: 2; the bond: to *Ge (a back bond); the atom's end groups: H; the atom's bonds to the solid: 3)", "what_changes": "the etchant", "here": "H₂O₂"}, {"series": "A molecule breaks one of a surface atom's bonds (the etchant: H₂O₂; the proton's relay: none; the surface: Si₀.₅Ge₀.₅(100)-(2×1), with one H on each dimer atom; the site: 2; the atom's end groups: H; the atom's bonds to the solid: 3; the kind of bond: one to the solid)", "what_changes": "the bond", "here": "to *Ge (a back bond)"}, {"series": "A molecule breaks one of a surface atom's bonds (the etchant: H₂O₂; the proton's relay: none; the atom's end groups: H; the atom's bonds to the solid: 3; the kind of bond: one to the solid)", "what_changes": "the surface and its site, and where an atom has unlike bonds the one that breaks", "here": "Si₀.₅Ge₀.₅(100)-(2×1), with one H on each dimer atom; site 2; (*Ge)(*GeH)(*Si)SiH; bond to *Ge (a back bond)"}], "method": {"slab": "The slab was cut from the bulk crystal, with 7 atomic layers and an H-capped back. The lowest 2 layers and their H are held. For this record DFT relaxed all but the 32 held atoms of the slab's 80 (Ge₂₈Si₂₈H₂₄), in a periodic cell of 11.07 by 11.07 Å at 90° (1.22 nm²) that is 25 Å high. The cell's sides and the held atoms' places were set beforehand, with our DFT code, another plane-wave PAW code.", "dft": "Plane-wave PAW DFT in VASP 6.6.1, with a cutoff of 500 eV, a 2×2 mesh of k-points shifted from Γ by 0.5 and 0.5 of a step, Gaussian smearing of 0.01 eV and a dipole correction. Each gas is one molecule in a box, at the same cutoff. The PAW datasets are VASP's Ge_GW, Ge_d, H_GW, O_GW_new and Si, whose projectors are applied in real space on slabs. Of an element's two, the one with the d shell as valence is for its atoms in the bonds that the search named, those that leave, those bound to N, O or F before the step, and a gas's. Structures were converged on r²SCAN+rVV10's own forces, to 0.03 eV/Å unless a doubt says otherwise, by our optimiser, in which a learned potential only chooses the next point. Each energy is then a single point from a fresh start, with its total moment held at a whole number. Where a closed shell on a slab had orbitals that polarise easily, or a narrow gap, a start with opposed moments was tried too, and a triplet if that won, if the gap was narrow or, in r²SCAN+rVV10, if one atom had filled and empty levels close together. A molecule with a small gap was tried at other total moments. Other methods began from r²SCAN+rVV10's moments, and on a slab kept an open shell's total. The lowest state is given, and that search can miss a lower one. The values in HSE06-D3(BJ), rev-vdW-DF2 and RPBE are such single points on r²SCAN+rVV10's structures, and not those methods' own minima or saddles. RPBE has no dispersion term, so can put a state that dispersion binds, as it does a large adsorbed molecule, far too high. Short launches in RPBE start each run, seed its spins, and print the charges of r²SCAN+rVV10's orbitals, which they then hold still. Their energies and forces, of which VASP can warn, aren't used. HSE06's exact exchange is on VASP's coarser grid (PRECFOCK = Fast), which by an estimate puts about 1% of such cases off by 0.02 to 0.05 eV, or over 10% of a small value.", "search": "Paths were searched with the potential PET-MAD (PET-MAD-S 1.6, learned from r²SCAN without spin), with D3(BJ) added. From 1 choice of reacting atoms it relaxed 80 poses with the bonds half made, tried to climb from 16 of them to saddles, and drove the bonds from 26 other starts, and found 0 paths. A path, or another reaction altogether, may exist. Beside those counts, a second search from 40 new starts, with another learned potential, offered DFT no further path. Paths that begin after some other reaction were refused. That was so for 9 of the first search's tries, so another reaction may come first. Products with no other broken bond were also sought from every side of the bond. A further try sought open lines along which to lead the etchant to the bond, but none looked promising in PET-MAD, so DFT followed none.", "zero_point_terms": "They are harmonic, from the vibrations of 14 atoms at and around the reacting bonds, with all the others held. DFT's are from central differences of 0.03 Å, which soften the turning of an X–H, so that a free H₂'s or HF's reads up to about 200i cm⁻¹. "}, "known_errors": ["Where 17 saddles from the same search were set against experiments, mostly for small molecules on silicon and metals, r²SCAN+rVV10's energy from the gas was off by 0.38 eV on average (70% of their mean size), and too low in 16. Against seven measured activation energies of eliminations from silanes, halodisilanes and germanes in the gas, r²SCAN+rVV10 with zero-point terms was off by 0.18 eV on average (8%), and missed our mark on the changes between like reactions (0.28 eV off, or about 100% of their mean size). On those molecules ωB97M-V (7%) and CCSD(T) (5%) met our marks. The highest step of one atom's removal didn't predict the measured activation energies of eight whole etches of Si and SiO₂, and missed our mark. Three of those, all by halogens or their atoms, had a stage for which no path to a stable product was found, and the other five were off by 0.8 eV on average (about 80%). These checks, and any counts of repeated searches, are from calculations in our DFT code, another code. The quickest 26 of 28 steps that were searched afresh in both codes had the same sort of outcome, though in one a search found only a part of the path. Their r²SCAN+rVV10 barriers and other energies differed by a mean 0.018 eV (under 2%), and by at most 0.05 eV but for two reaction energies (0.13 and 0.28 eV), whose searches probably found different products. The other 2 weren't compared.", "In a random 44 steps with a whole barrier, a harder search from another seed moved that by a mean 0.04 eV (3%), and lowered no highest saddle by over 0.05 eV, but in two it found only a barrier 0.3 or 0.5 eV (5 or 48%) higher. Of eight with a partial or stray path, it lowered one by 1.05 eV (75% of those barriers' mean). Of 11 with no barrier, it gave a saddle in one. ", "Energies are electronic ones, extrapolated to no smearing, with no zero-point, thermal or entropy terms and no spin–orbit coupling. They hold for this slab and coverage, and the slab's size wasn't varied for this case."], "doubts": ["In this step both of the molecule's halves form new bonds. A step in which one atom is taken and the rest escapes as a radical wasn't searched, and may be easier.", "The alloy is one random arrangement, with each layer half Ge and every dimer Si–Ge, whereas Ge gathers at a real face."], "reacting_bonds": {"mechanism_searched": "The reacting Si atom gains OH, and the Ge atom from which it parts gains OH.", "where_the_product's_search_began": "directly", "bonds_to_form": ["Si49–O81", "Ge41–O82"], "bonds_to_break": ["O81–O82", "Si49–Ge41"]}, "outcome": "No path for this step was found, so the barrier is unknown. The search ended thus: “The search with the potential found no path.” The product is the lowest that a separate search with the potential found, relaxed by DFT.", "values": [{"quantity": "barrier", "definition": "No path was found.", "eV": null}, {"quantity": "reaction energy", "definition": "The energy of the surface after the step less that of the reactants apart. It's negative where the step releases energy.", "eV": {"r²SCAN+rVV10": -3.75, "HSE06-D3(BJ)": -3.57, "rev-vdW-DF2": -3.46, "RPBE": -2.79}, "agreement": "The slab's 3 methods with dispersion agree on the sign, and span 0.29 eV, or 8% of r²SCAN+rVV10's value. RPBE, without dispersion, has the same sign as r²SCAN+rVV10.", "zero_point_term_to_add_eV": {"r²SCAN+rVV10": 0.07}}], "states": {"about": "All of these are r²SCAN+rVV10's, unless a key names another method. An atom's number is its place in the cell, and a bonded neighbour is any atom within about 1.3 times the sum of the covalent radii, which at a saddle can be a mere contact. Energies count from the surface before the step, with any arriving gas far away. Stiff vibrations are the harmonic ones above 1300 cm⁻¹, of the atoms around the reacting bonds alone. A slab's gap and edges are those of the whole thin slab at its k-points, surface states and underside included, so they aren't the material's own. Those points omit Γ, so they can overstate even the slab's gap, and serve only to compare states. Where a molecule has no bound empty level, its LUMO is a state of its box. The dipole is the whole cell's, and is positive where its positive end is on top. Bader's charges are left out where their basins were doubtful, and on a slab with covalent bonds between like atoms, where their signs can mislead. Hirshfeld's are on another scale, and are usually several times smaller. ", "in_order": [{"state": "the surface before the step", "is": "a minimum", "lengths_Å": {"Si49–Ge41": 2.4}, "stiff_vibrations_per_cm": [2077, 2083, 2156], "bonded_neighbours_Å": {"Ge41": "Si49 2.40, Ge36 2.43, Ge56 2.45, Ge33 2.45", "Si49": "H73 1.49, Si42 2.36, Ge41 2.40, Ge52 2.45"}, "hirshfeld_charges_e": {"Ge41": -0.01, "Si49": 0.08}, "gap_eV": {"r²SCAN+rVV10": 1.68, "HSE06-D3(BJ)": 2.07}, "band_edges_from_the_vacuum_eV": {"r²SCAN+rVV10": {"highest_filled": -5.06, "lowest_empty": -3.38}, "HSE06-D3(BJ)": {"highest_filled": -5.26, "lowest_empty": -3.19}}, "dipole_e_Å": 0.01}, {"state": "the arriving gas", "is": "a molecule of H₂O₂", "lengths_Å": {"O81–O82": 1.45}, "stiff_vibrations_per_cm": [1326, 1430, 3721, 3733], "bonded_neighbours_Å": {"O81": "H83 0.97, O82 1.45", "O82": "H84 0.97, O81 1.45"}, "hirshfeld_charges_e": {"O81": -0.16, "O82": -0.16}, "homo_lumo_gap_eV": {"r²SCAN+rVV10": 5.91, "HSE06-D3(BJ)": 7.35}}, {"state": "the surface after the step", "is": "a minimum", "energy_eV": -3.75, "lengths_Å": {"Si49–O81": 1.68, "Ge41–O82": 1.9, "O81–O82": 2.34, "Si49–Ge41": 3.56}, "stiff_vibrations_per_cm": [1821, 2055, 2077, 3692, 3839], "bonded_neighbours_Å": {"Ge41": "O82 1.90, Ge36 2.42, Ge56 2.42, Ge33 2.44", "Si49": "H73 1.55, O81 1.68, O82 1.92, Si42 2.40, Ge52 2.44", "O81": "H83 0.96, Si49 1.68", "O82": "H84 0.97, Ge41 1.90, Si49 1.92"}, "hirshfeld_charges_e": {"Ge41": 0.15, "Si49": 0.23, "O81": -0.3, "O82": -0.22}, "gap_eV": {"r²SCAN+rVV10": 1.82, "HSE06-D3(BJ)": 2.22}, "band_edges_from_the_vacuum_eV": {"r²SCAN+rVV10": {"highest_filled": -4.96, "lowest_empty": -3.14}, "HSE06-D3(BJ)": {"highest_filled": -5.18, "lowest_empty": -2.96}}, "dipole_e_Å": 0.08, "other_bonds_since_the_reactants": "Si49–O82 formed"}]}, "structures": {"about": "Positions in Å of the reacting groups and the atoms that hold them, with the vacuum along +z. The minima and saddles are r²SCAN+rVV10's. The slab is periodic in its plane, so two bonded atoms may be printed a cell apart.", "the surface before the step": "Ge33 2.73 5.49 12.63; Ge36 5.54 2.78 12.38; Ge41 4.23 4.08 13.96; Si42 6.99 6.84 13.86; Si49 6.06 5.08 15.12; Ge52 7.77 3.32 15.17; Ge56 3.26 2.18 15.16; H73 5.72 5.49 16.52", "the surface after the step": "Ge33 2.66 5.51 12.56; Ge36 5.61 2.77 12.39; Ge41 4.02 3.92 13.81; Si42 7.03 6.85 13.95; Si49 6.66 5.32 15.76; Ge52 7.82 3.23 15.27; Ge56 3.19 2.07 15.14; H73 8.03 5.69 16.36; O81 5.83 5.62 17.19; O82 4.86 4.94 15.17; H83 6.42 5.90 17.89; H84 4.31 4.98 15.97"}, "run_times": ["search for the step's paths with the learned potential PET-MAD and D3(BJ), 2 runs (84 atoms): 2,480 to 4,774 s each on 16 vCPUs (AMD EPYC).", "starts for a second search with the learned potential PET-MAD and D3(BJ), 2 runs (84 atoms): 148 to 253 s each on 8 vCPUs (AMD EPYC, Intel Xeon).", "searches for saddles and their ends with a learned potential, and not DFT, 2 runs (84 atoms): 55 to 181 s each on one shared H100.", "search for the lowest product with the learned potential PET-MAD and D3(BJ) (84 atoms): 325 s on 16 vCPUs (AMD EPYC).", "r²SCAN+rVV10 relaxation in VASP, with the learned potential PET-MAD choosing the steps, 8 runs (80 to 84 atoms): 337 to 965 s each on 32 vCPUs (AMD EPYC, Intel Xeon).", "r²SCAN+rVV10 single point in VASP, after a rough start in RPBE, 14 runs (80 to 84 atoms): 219 to 2,507 s each on 32 vCPUs (AMD EPYC, Intel Xeon).", "r²SCAN+rVV10 relaxation of a molecule in VASP, with the learned potential PET-MAD choosing the steps (4 atoms): 272 s on 8 vCPUs (AMD EPYC).", "r²SCAN+rVV10 single point of a molecule in VASP, after a rough start in RPBE (4 atoms): 99 s on 8 vCPUs (AMD EPYC).", "rev-vdW-DF2 single point of a molecule in VASP, after a rough start in RPBE (4 atoms): 37 s on 8 vCPUs (AMD EPYC).", "RPBE single point of a molecule in VASP, after a rough start in RPBE (4 atoms): 22 s on 8 vCPUs (AMD EPYC).", "HSE06-D3(BJ) single point of a molecule in VASP, after a rough start in RPBE (4 atoms): 30 s on 8 vCPUs (AMD EPYC).", "rev-vdW-DF2 single point in VASP, after a rough start in RPBE, 3 runs (80 to 84 atoms): 221 to 470 s each on 16 vCPUs (AMD EPYC, Intel Xeon).", "RPBE single point in VASP, after a rough start in RPBE, 3 runs (80 to 84 atoms): 161 to 238 s each on 16 vCPUs (AMD EPYC, Intel Xeon).", "HSE06-D3(BJ) single point in VASP, after a rough start in RPBE, 5 runs (80 to 84 atoms): 468 to 8,883 s each on 32 vCPUs (AMD EPYC, Intel Xeon).", "r²SCAN+rVV10 force constants by finite differences in VASP, 6 runs (80 to 84 atoms): 3,477 to 14,627 s each on 32 vCPUs (AMD EPYC, Intel Xeon).", "r²SCAN+rVV10 force constants by finite differences in VASP (4 atoms): 442 s on 8 vCPUs (AMD EPYC).", "r²SCAN+rVV10 search for saddles and their ends in VASP, with the learned potential PET-MAD choosing the steps, 2 runs (84 atoms): 8,497 to 29,475 s each on 32 vCPUs (AMD EPYC).", "rev-vdW-DF2 single point in VASP, after a rough start in RPBE, 2 runs (84 atoms): 723 to 1,160 s each on 32 vCPUs (AMD EPYC).", "RPBE single point in VASP, after a rough start in RPBE, 2 runs (84 atoms): 826 to 1,288 s each on 32 vCPUs (AMD EPYC).", "search for open lines to the bond with the learned potential PET-MAD and D3(BJ) (84 atoms): 667 s on 16 vCPUs (AMD EPYC).", "search for an intact product with the learned potential PET-MAD and D3(BJ) (84 atoms): 675 s on 16 vCPUs (AMD EPYC)."]}